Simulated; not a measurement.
{"molecule": "SnH2I2", "what": "The cross section and rate for the ionisation of dihydridodiiodotin by electrons, with its polarisability, in the gas", "formula": "H2I2Sn", "about": "Each species is calculated as one molecule in vacuum, in its lowest form found. Molecules are chosen to fill series, and some have never been made.", "series": ["The ions of MH2I2, in the gas", "The ions of SnI2X2, in the gas", "The ions of SnH2X2, in the gas", "The ions of SnHₙI2, in the gas", "The ions of SnH₄₋ₙIₙ, in the gas", "The ions of SnH2Iₙ, in the gas"], "method": {"structure": "The lowest form found of the neutral, a singlet, from starts that the learned potential OrbMol-v2 proposed. It was relaxed in ωB97X-D3(BJ), in PySCF.", "cross_section": "The binary-encounter-Bethe (BEB) model of Kim and Rudd (Phys. Rev. A 50, 3954), a formula with no fitted constant, on the binding and kinetic energies of Hartree–Fock orbitals from PySCF 2.15.1. Those are in def2-TZVP. The level with the largest share (92%) of the orbital that ωB97X-D3(BJ)'s ion lacks is moved to ωB97M-V's vertical ionisation energy, as is any that lies above that, and the others keep Hartree–Fock's energies, which are often too deep. The rates depend strongly on those levels, so they're rougher than the peak. It's the total over all the ions that a collision gives, but leaves out excitation followed by autoionisation. Orbitals of like energies are listed together. Atoms beyond Ne have that basis uncontracted, and SBKJC core potentials, after Huo and Kim (Chem. Phys. Lett. 319, 576). Ionisation from those cores is left out.", "on_G₀W₀'s_levels": "The same sum, on ωB97X-D3(BJ)'s orbitals in that basis, with their binding energies from PySCF's G₀W₀ (density-fitted, by analytic continuation), and with no level moved. Each estimates a band of the photoelectron spectrum, without spin–orbit coupling, though beyond about 20 eV a real band often breaks up into satellites. Levels that DFT puts deeper than 40 eV only keep DFT's energies, and are marked so. A level's make-up is Löwdin's, in the free atoms' orbitals.", "dipole_and_polarisability": "ωB97M-V without its VV10 term, in PySCF, with all electrons in x2c-TZVPPall and diffuse functions. The polarisability is the electronic part alone, from the dipole in small static fields."}, "checks_against_measurements": ["On 13 measured peak cross sections of main-group molecules (etchants, CO2 and halides of Si, Ga, Ge and Sn), BEB on Hartree–Fock's levels is off by a mean of 1.54 Å² (20.6%), and it misses the limits that were set beforehand (20% in values, 50% in their differences, and 85% of those with the right sign). Its mean signed error is -9.8%, and its largest is 3.71 Å². Its differences between related molecules are 38% off, and 10 of the 11 that are clearly not zero have the right sign. On those 13, BEB on G₀W₀'s levels is off by 22.7%, and misses the limits too. On 7 more (alcohols, oxides of nitrogen and C2H2), which are too few to judge, the two are off by 12.5% and 20.6%, or 16.1% and 19.5% with a rough value for SiMe4.", "The rates, and the cross sections away from the peak, aren't checked.", "On 240 measured photoelectron bands up to 20 eV, of 50 small closed-shell molecules with no metal (matched in order), G₀W₀ is off by a mean of 0.24 eV (1.6%) and at most 1.0 eV, which passes the limit of 3% that was set beforehand. On 58 measured first bands of closed shells, many with heavy atoms, G₀W₀ is off by a mean of 0.15 eV (1.3%) and at most 0.5 eV, which passes the limit of 3% that was set beforehand. Radicals' aren't checked.", "On 16 measured polarisabilities (of hydrides, halides, three metallocenes and OsO4), ωB97M-V is off by a mean of 0.31 Å³ (3.6%), which passes the limit of 6% that was set beforehand, as do its trends. It had no case like this one, so this counts as unchecked."], "vertical_ionisation_energy_eV": {"ωB97M-V": 9.5, "PBE0-D3(BJ)": 9.22, "r²SCAN-D4": 9.12, "B2GP-PLYP-D3(BJ)": 9.34, "CCSD(T)": 9.45}, "Hartree–Fock_orbitals_[binding_eV,kinetic_eV,electrons]": [[10.1, 13.7, 2, "moved to the ionisation energy"], [10.5, 13.1, 6], [12.0, 12.6, 2], [12.5, 12.1, 2], [13.6, 11.7, 2], [18.2, 9.6, 2], [24.2, 10.2, 2], [24.9, 9.0, 2]], "BEB_cross_section_Å²": {"10 eV": 0.114, "12 eV": 1.44, "15 eV": 4.4, "20 eV": 8.39, "30 eV": 12.7, "50 eV": 15.0, "70 eV": 14.7, "100 eV": 13.3, "200 eV": 9.55, "500 eV": 5.18, "1000 eV": 3.04}, "its_peak": {"eV": 54, "Å²": 15.0}, "BEB_rate_coefficient_for_Maxwellian_electrons_m³_per_s": {"kT = 2 eV": {"value": 7.2e-16, "with_the_methods'_highest_and_lowest_ionisation_energies": [7.2e-16, 7.9e-16]}, "kT = 3 eV": {"value": 5.4e-15, "with_the_methods'_highest_and_lowest_ionisation_energies": [5.4e-15, 5.7e-15]}, "kT = 5 eV": {"value": 3.1e-14, "with_the_methods'_highest_and_lowest_ionisation_energies": [3.1e-14, 3.2e-14]}, "kT = 10 eV": {"value": 1.3e-13, "with_the_methods'_highest_and_lowest_ionisation_energies": [1.3e-13, 1.4e-13]}}, "on_G₀W₀'s_levels": {"G₀W₀_levels_[binding_eV,kinetic_eV,electrons,make-up]": [[9.8, 13.8, 2, "99% I 5p"], [10.1, 13.3, 6, "94% I 5p"], [11.6, 12.6, 2, "77% I 5p"], [12.0, 12.1, 2, "53% I 5p, 24% Sn 5p"], [12.9, 11.7, 2, "50% H 1s, 38% Sn 5p"], [17.0, 9.7, 2, "42% Sn 5s, 28% H 1s"], [21.1, 10.4, 2, "88% I 5s"], [21.7, 9.1, 2, "79% I 5s"]], "BEB_cross_section_Å²": {"10 eV": 0.0411, "12 eV": 1.68, "15 eV": 4.92, "20 eV": 9.12, "30 eV": 13.8, "50 eV": 16.1, "70 eV": 15.6, "100 eV": 14.1, "200 eV": 10.1, "500 eV": 5.45, "1000 eV": 3.19}, "its_peak": {"eV": 52, "Å²": 16.1}, "BEB_rate_coefficient_for_Maxwellian_electrons_m³_per_s": {"kT = 2 eV": 8.1e-16, "kT = 3 eV": 6e-15, "kT = 5 eV": 3.4e-14, "kT = 10 eV": 1.5e-13}, "agreement": "Its first level, at 9.80 eV, is within 1% of ωB97M-V's vertical ionisation energy without its spin–orbit shift. Its peak is 7% above that on Hartree–Fock's levels, and its rate at kT = 3 eV is 12% above theirs."}, "in_ωB97M-V": {"dipole_moment_D": 1.6, "mean_polarisability_Å³": 16.6}, "atoms_in_ωB97X-D3(BJ)_Å": "Sn 0.000 0.000 0.000; H 0.393 -1.638 0.162; H 0.050 0.573 -1.592; I 1.676 1.415 1.452; I -2.423 0.382 0.948", "run_times": ["ωB97X-D3(BJ) relaxations of a neutral species, with its vibrations, and its single points in four functionals and with spin–orbit coupling, and its ions at that structure, its Hartree–Fock orbitals and its dipole in small fields, in PySCF (5 atoms): 220 s on 8 vCPUs (AMD EPYC).", "ωB97X-D3(BJ) single points of a neutral and its cation, with the neutral's Hartree–Fock orbitals and G0W0 levels, in PySCF (5 atoms): 36 s on 4 vCPUs (Intel Xeon)."]}